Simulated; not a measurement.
{"formula": "SnN2F4", "space_group": "P-1", "property": "lattice thermal conductivity", "of": {"temperature_K": 300}, "method": {"name": "harmonic phonons by finite displacements in r²SCAN+rVV10", "program": "Our DFT code for the forces and phonopy 4.13 for the interpolation, with our own scripts for the force constants and sums", "known_error": "In our tests of r²SCAN, 11 of 136 crystals with a measured structure had an imaginary mode, and in 7 crystals whose lowest mode was at 20i to 73i cm⁻¹, VASP's lay within 9 cm⁻¹ of it."}, "notes": ["Wavevectors q are in the reciprocal axes of the conventional cell.", "The values leave out spin–orbit coupling.", "The remaining notes are on the crystal's structure and ground state.", "The gap of a halide in r²SCAN+rVV10 is typically 25 to 35% too narrow, by our tests."], "caution": "Some of these results are doubtful; see the notes after them.", "structure": {"cell": {"a": 3.299, "b": 4.39, "c": 7.619, "alpha": 82.94, "beta": 88.68, "gamma": 89.61}, "sites": [["Sn", "1a", 0, 0, 0], ["N", "2i", 0.449, 0.6195, 0.494], ["F", "2i", 0.0066, 0.3712, 0.8455], ["F", "2i", 0.4919, 0.1358, 0.1343]], "relaxed_in": "r²SCAN+rVV10", "starting_structure": "a calculated one from the Alexandria database"}, "values": {"conductivity_W_per_m_K": null}, "ground_state": {"method": "r²SCAN+rVV10", "program": "our DFT code", "energy_above_hull_meV_per_atom": 73, "magnetic_order": "none"}, "notes_on_the_results": {"notes": ["No conductivity was calculated, since the Boltzmann equation needs every phonon to be real.", "There are imaginary modes at 4 of the 12 wavevectors that were calculated. The lowest calculated mode is 17i cm⁻¹ at q = (1/2, 1/2, 1/2). It has 74% of its kinetic energy on Sn and 24% on F. Sn moves furthest. So the crystal would probably distort at 0 K, unless zero-point motion prevents it. Heat can make such a structure stable, which harmonic phonons can't show."]}, "run_times": {"this_property": ["Our DFT code, r²SCAN+rVV10 single point, 109 runs: from 8 s (7 atoms, 128 k-points) to 31 s (14 atoms, 64 k-points) on 4 vCPUs (AMD EPYC), summing to 29 min.", "Our DFT code, r²SCAN+rVV10 single point, 44 runs (28 atoms, 32 k-points): 9 to 17 s each on 16 vCPUs, summing to 8.5 min.", "Our DFT code, r²SCAN DFPT permittivity and Born charges with their ground state (7 atoms, 96 k-points, further k-points of its own for the field's response): 8 s on 16 vCPUs (AMD EPYC).", "phonopy, phonon spectrum and thermal properties from given force constants (7 atoms): 3 s on 4 vCPUs (Intel Xeon).", "phonopy, phonon density of states from given force constants (7 atoms): 2 s on 4 vCPUs (Intel Xeon).", "Together these used 4.2 vCPU-hours."]}}